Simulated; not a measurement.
{"about": "The threshold displacement energy is the least kinetic energy that one atom of a crystal has to be given for a defect to be left behind. It decides which ions and electrons damage the crystal in plasma etching, ion implantation and electron microscopy, and it depends strongly on the direction of the kick.", "case": "Si, bonded to 4 Ge, in SiGe (zinc blende structure), kicked in one direction (about 3° off [1 1 1], 3° from pointing at a bonded neighbour)", "series": ["Displacing Si, bonded to 4 Ge, in SiGe (zinc blende structure), as the kick's direction (indexed in cubic axes) changes", "Displacing an atom A, bonded to 4 X, in crystals AX of the zinc blende structure, with the kick's direction fixed (about 3° off [1 1 1], 3° from pointing at a bonded neighbour), as the crystal changes"], "method": "Born–Oppenheimer molecular dynamics in r²SCAN, in VASP (plane waves to 300 eV, the PAW files Si, Ge, one mean-value k-point, no spin, and Gaussian smearing of 0.1 eV), in a cell of 144 atoms at the lattice constants of r²SCAN. One atom of the relaxed crystal is given the kick, and our own velocity Verlet integrator moves the atoms on VASP's forces. Friction on the half of the atoms that lie farthest from the kick stands in for the rest of the crystal. A trajectory ends once every atom is back on a site of its own element, though not necessarily its first one, or once the damage has stopped changing. What is left is then relaxed, and counts as damage if an atom is still out of place and the cell lies over 0.5 eV above the perfect one. The kick is raised in strides of 20%, or more while no atom gets far, and the first stride that leaves damage is halved. Where an atom first went over 1.8 bonds and came back, at under two thirds of the threshold, the kicks 9.5% on either side are tried too. This ordered crystal stands in for the alloy in chips, which is random.", "limits": "The nuclei are classical and start at rest, with no thermal or zero-point motion, which would blur the threshold. The electrons stay in their lowest state without spin, so excited states and doping play no part. The cell as a whole is neutral, though a vacancy and an interstitial in it can take opposite charges. Damage counts as lasting if it's still there at the end, however small the barrier to its healing, so much of it may not survive at room temperature. A stronger kick doesn't always leave more damage, and a narrow window of damage can be missed between the kicks that were tried, or below them.", "tests_of_the_method": "The cell's size, the friction and the rules for ending a trajectory were tested without DFT, on 180 thresholds in eight classical models of Si, diamond, SiC, GaN, CdTe, quartz and MgO, against longer runs in cells of about 4,000 atoms with no friction, and with the damage relaxed in both. Of the thresholds for any damage, 60% were the same and 86% within 20%, but 8% differed by over a factor of 1.5, and those for a vacancy and an interstitial did about as well. In the same models a search in steps of 9.5% found a lower window of damage in a tenth of the cases, a median 30% lower. The PAW files' errors at short range are from two free atoms' energy in r²SCAN, in VASP at 400 eV, less that with all electrons, in PySCF. Of 24 relaxed vacancy–interstitial pairs that were drawn at random (in Al2O3, AlN, GaAs, Ge, MgO, Si3N4, SiC, SiGe, SiO2), and run for 0.5 ps at about 250 K, 24 lasted. ", "lab_check": "In tetrahedral semiconductors this method passed its check against measurements. It sets r²SCAN's least threshold for a vacancy and an interstitial, over 10 to 16 directions, against one study's least threshold for each atom, as measured by irradiation with electrons: Si in Si, 10.4 against 12.9 eV (−19%, Loferski and Rappaport, Phys. Rev. 111, 432 (1958)); Ge in Ge, 9.52 against 14.5 eV (−34%, Loferski and Rappaport, Phys. Rev. 111, 432 (1958)); C in diamond, 31.1 against 35 eV (−11%, Phys. Rev. B 14, 3690 (1976)); C in SiC (3C), 18 against 21 eV (−14%, Limoge, C. R. Physique 9, 370 (2008)); As in GaAs, 10.4 against 10 eV (+4%, Barry et al., IEEE Trans. Nucl. Sci. 37, 1726 (1990)); P in InP, 10.4 against 8 eV (+30%, Massarani and Bourgoin, Phys. Rev. B 34, 2470 (1986)); Ga in GaN, 23.7 against 19 eV (+25%, IEEE Trans. Nucl. Sci. (2002)). The median error is 19%, against a pass mark of 25%. Of the 13 pairs whose measured values differ by a factor of 1.5 or more, 11 are in the right order, against a mark of 80%, and the error in their log ratios is 32% of those ratios' size, against a mark of 50%. Our rule for an empty site was changed after InP's first results had been seen. That is 7 of the 14 atoms that were planned, and the rest were left out for their cost and their little use in chips. Indium in InP wasn't among them, as its two measurements disagree (3 to 4 eV, and 6.7), but our 10.4 eV is at least 55% over both, and with 6.7 the pairs' order would just miss its mark. Our damage may be among any element and has to last only a picosecond or less, whereas a measurement is put down to one element, and sees only defects that last far longer.", "crystal_in_r²SCAN": {"name": "SiGe (zinc blende structure)", "axes_in_which_directions_are_indexed_Å": {"a": [5.553, 0.0, 0.0], "b": [0.0, 5.553, 0.0], "c": [0.0, 0.0, 5.553]}, "volume_per_atom_Å³": 21.41, "masses_Da": {"Si": 28.08, "Ge": 72.63}, "shortest_distance_between_the_supercell's_images_Å": 16.2, "the_struck_atom's_bonds_Å": {"Ge": [2.4, 2.4, 2.4, 2.4]}, "the_struck_atom's_Bader_charge": 0.37, "mean_Bader_charges": {"Si": 0.37, "Ge": -0.37}}, "direction": {"name": "about 3° off [1 1 1], 3° from pointing at a bonded neighbour", "unit_vector": [0.612, 0.579, 0.538], "atoms_near_its_line": [{"element": "Ge", "ahead_Å": 2.4, "aside_Å": 0.13}, {"element": "Si", "ahead_Å": 3.19, "aside_Å": 2.28}, {"element": "Si", "ahead_Å": 3.31, "aside_Å": 2.12}]}, "threshold_displacement_energy_in_r²SCAN": {"for_any_lasting_damage": {"eV": 15.0, "between_eV": [14.3, 15.7]}, "for_a_vacancy_and_an_interstitial": {"eV": 15.0, "between_eV": [14.3, 15.7]}, "about": "Each is the middle of the two kicks that it lies between. The second needs an empty site: one that is left over when as many sites as possible are each given an atom of their own, within 0.8 of their shortest bond, or 0.65 for an atom of another element that has a nearer site. The second is usually sought up to three times the first, or 153 eV. The first also counts switched bonds and swapped atoms, if they cost over 0.5 eV. Either counts damage among any of the crystal's elements, and not only the struck one."}, "kicks_tried_in_r²SCAN": [{"kick_eV": 6.91, "outcome": "no damage: the crystal healed", "farthest_move_of_the_struck_atom_Å": 1.32, "most_kinetic_energy_of_another_atom_eV": 3.5, "fs": 243, "steps": 62, "drift_in_energy_as_percent_of_the_kick": 0.5}, {"kick_eV": 8.29, "outcome": "no damage: the crystal healed", "farthest_move_of_the_struck_atom_Å": 1.59, "most_kinetic_energy_of_another_atom_eV": 4.4, "fs": 249, "steps": 69, "drift_in_energy_as_percent_of_the_kick": 0.4}, {"kick_eV": 9.95, "outcome": "no damage: the crystal healed", "farthest_move_of_the_struck_atom_Å": 1.86, "most_kinetic_energy_of_another_atom_eV": 5.5, "fs": 278, "steps": 82, "drift_in_energy_as_percent_of_the_kick": 0.0}, {"kick_eV": 11.9, "outcome": "no damage: the crystal healed", "farthest_move_of_the_struck_atom_Å": 2.11, "most_kinetic_energy_of_another_atom_eV": 6.7, "fs": 316, "steps": 94, "drift_in_energy_as_percent_of_the_kick": 0.2}, {"kick_eV": 14.3, "outcome": "no damage: the crystal healed", "farthest_move_of_the_struck_atom_Å": 2.36, "most_kinetic_energy_of_another_atom_eV": 8.3, "fs": 732, "steps": 205, "drift_in_energy_as_percent_of_the_kick": 0.2}, {"kick_eV": 15.7, "outcome": "damage (empty sites: 1 Si; atoms between sites or sharing one: 1 Ge; atoms on another element's site: 1 Si)", "farthest_move_of_the_struck_atom_Å": 3.18, "most_kinetic_energy_of_another_atom_eV": 9.3, "stored_energy_eV": 6.92, "fs": 1054, "steps": 252, "drift_in_energy_as_percent_of_the_kick": 0.4}, {"kick_eV": 17.2, "outcome": "damage (empty sites: 1 Si; atoms between sites or sharing one: 1 Ge; atoms on another element's site: 1 Si)", "farthest_move_of_the_struck_atom_Å": 2.62, "most_kinetic_energy_of_another_atom_eV": 10.4, "stored_energy_eV": 6.82, "fs": 524, "steps": 146, "drift_in_energy_as_percent_of_the_kick": 0.3}], "course_of_the_weakest_damaging_kick_in_r²SCAN": {"kick_eV": 15.7, "columns": ["fs", "the struck atom's distance from its site, Å", "its kinetic energy, eV", "the cell's potential energy, eV"], "rows": [[3.27, 0.34, 14.67, 1.01], [5.55, 0.56, 12.17, 3.45], [8.13, 0.77, 7.16, 8.12], [11.54, 0.94, 0.79, 12.32], [17.3, 0.85, 2.65, 4.36], [25.75, 0.42, 5.04, 1.52], [37.57, 0.35, 4.1, 4.02], [55.49, 1.15, 3.18, 7.0], [84.36, 2.24, 0.86, 11.67], [123.77, 2.32, 0.52, 13.22], [185.4, 0.09, 3.15, 10.74], [278.72, 2.44, 0.28, 11.09], [412.87, 2.62, 0.35, 9.7], [621.26, 0.29, 0.33, 9.8], [929.3, 1.57, 0.04, 9.36]], "highest_potential_energy": {"eV": 13.39, "as_percent_of_the_kick": 85, "fs": 113.8, "the_struck_atom's_distance_from_its_site_Å": 2.45}, "most_kinetic_energy_of_another_atom": {"element": "Ge", "eV": 9.3, "fs": 21.8}, "closest_approaches_Å": {"Ge–Ge": 2.43, "Ge–Si": 1.56, "Si–Si": 2.06}, "error_of_the_PAW_files_for_two_free_atoms_that_close_as_percent_of_the_kick": {"Ge–Si": 1.0}}, "what_it_leaves_in_r²SCAN": {"kick_eV": 15.7, "the_struck_atom_ends": "on a site of Ge, 1.4 Å from its start", "empty_sites": [{"element": "Si", "from_the_struck_atom's_site_Å": 0.0}], "atoms_out_of_place": 2, "those_atoms": [{"atom": "another Ge (number 59)", "moved_Å": 4.78, "nearest_site": "Si", "from_that_site_Å": 2.39, "from_the_nearest_empty_site_or_its_periodic_image_Å": 7.19, "neighbours_Å": [["Si", 2.51], ["Si", 2.52], ["Si", 2.52], ["Si", 2.56], ["Ge", 2.86], ["Ge", 2.86], ["Ge", 2.87], ["Ge", 2.9]]}, {"atom": "the struck Si (number 0)", "moved_Å": 1.42, "nearest_site": "Ge", "from_that_site_Å": 0.98, "from_the_nearest_empty_site_or_its_periodic_image_Å": 1.42, "neighbours_Å": [["Si", 2.54], ["Si", 2.55], ["Si", 2.55], ["Ge", 2.81], ["Ge", 2.83], ["Ge", 2.86]]}], "atoms_that_took_a_like_atom's_site": 0, "stored_energy_eV": 6.92, "stored_as_percent_of_the_kick": 44}, "energies_by_method": {"about": "Single points in VASP, without spin, on the r²SCAN structures from the kick of 15.7 eV, each less the perfect cell's energy in the same method. They show how far the methods agree on the energies behind the threshold, and aren't thresholds themselves.", "potential_energy_of_its_highest_frame": {"r²SCAN": {"eV": 13.39}, "PBEsol": {"eV": 11.2, "percent_over_r²SCAN": -16.3}, "RPBE": {"eV": 11.86, "percent_over_r²SCAN": -11.4}, "HSE06": {"eV": 13.82, "percent_over_r²SCAN": 3.2}, "with_other_settings": {"r²SCAN on four k-points": {"eV": 13.29, "percent_over_r²SCAN": -0.8}}, "the_methods_agree_on_its_sign": true}, "energy_stored_in_the_relaxed_damage": {"r²SCAN": {"eV": 6.92}, "PBEsol": {"eV": 5.37, "percent_over_r²SCAN": -22.4}, "RPBE": {"eV": 5.5, "percent_over_r²SCAN": -20.4}, "HSE06": {"eV": 7.13, "percent_over_r²SCAN": 3.1}, "with_other_settings": {"r²SCAN on four k-points": {"eV": 6.9, "percent_over_r²SCAN": -0.2}}, "the_methods_agree_on_its_sign": true}, "spin": "In r²SCAN, a start from parallel moments on the atoms around the damage finds no lower state with spin."}, "projectiles_from_r²SCAN's_threshold_for_any_damage": {"about": "The least energy with which each could hand a free atom of this element 15.0 eV, in one head-on collision. These aren't a real ion's thresholds: it loses energy on its way in and pushes on several atoms at once, but in a compound can hand on more by way of another element's atom.", "ions_eV": {"H": 112.0, "He": 34.3, "B": 18.7, "F": 15.6, "Ar": 15.5, "As": 18.9, "Xe": 25.8}, "electron_keV": 165.0}, "structures": {"about": "Lengths are in Å, positions are Cartesian, and atoms are counted from 0.", "primitive_cell": {"symbols": ["Si", "Ge"], "cell": [[0.0, 2.7765, 2.7765], [2.7765, 0.0, 2.7765], [2.7765, 2.7765, 0.0]], "positions": [[5.5531, 2.7765, 2.7765], [1.3883, 1.3883, 1.3883]]}, "struck_atom_of_the_primitive_cell": 0, "supercell_in_primitive_vectors": [[-5, 2, 2], [-2, 5, -1], [2, 1, -5]], "struck_atom_of_the_supercell": {"number": 0, "starts_at": [19.436, -8.33, 0.0]}, "supercell_after_the_kick_of_15.7_eV": {"symbols": ["Si", "Ge", "Si", "Ge", "Si", "Ge", "Si", "Ge", "Si", "Ge", "Si", "Ge", "Si", "Ge", "Si", "Ge", "Si", "Ge", "Si", "Ge", "Si", "Ge", "Si", "Ge", "Si", "Ge", "Si", "Ge", "Si", "Ge", "Si", "Ge", "Si", "Ge", "Si", "Ge", "Si", "Ge", "Si", "Ge", "Si", "Ge", "Si", "Ge", "Si", "Ge", "Si", "Ge", "Si", "Ge", "Si", "Ge", "Si", "Ge", "Si", "Ge", "Si", "Ge", "Si", "Ge", "Si", "Ge", "Si", "Ge", "Si", "Ge", "Si", "Ge", "Si", "Ge", "Si", "Ge", "Si", "Ge", "Si", "Ge", "Si", "Ge", "Si", "Ge", "Si", "Ge", "Si", "Ge", "Si", "Ge", "Si", "Ge", "Si", "Ge", "Si", "Ge", "Si", "Ge", "Si", "Ge", "Si", "Ge", "Si", "Ge", "Si", "Ge", "Si", "Ge", "Si", "Ge", "Si", "Ge", "Si", "Ge", "Si", "Ge", "Si", "Ge", "Si", "Ge", "Si", "Ge", "Si", "Ge", "Si", "Ge", "Si", "Ge", "Si", "Ge", "Si", "Ge", "Si", "Ge", "Si", "Ge", "Si", "Ge", "Si", "Ge", "Si", "Ge", "Si", "Ge", "Si", "Ge", "Si", "Ge"], "cell": [[11.1062, -8.3296, -8.3296], [11.1062, -8.3296, 8.3296], [-11.1062, -8.3296, 8.3296]], "positions": [[20.25, -7.5, 0.82], [15.39, -9.64, -1.3], [19.4, -11.1, 2.78], [15.34, -12.42, 1.39], [19.43, -13.88, 5.55], [15.27, -15.27, 4.16], [22.22, -11.1, 5.55], [18.04, -12.5, 4.17], [19.44, -16.66, 8.33], [15.27, -18.06, 6.93], [13.88, -5.55, -2.78], [9.71, -6.93, -4.18], [13.89, -8.31, 0.02], [9.7, -9.75, -1.41], [16.67, -5.55, -0.03], [12.5, -6.94, -1.38], [13.88, -11.1, 2.78], [9.71, -12.51, 1.4], [16.67, -8.36, 2.78], [12.5, -9.71, 1.39], [13.88, -13.89, 5.56], [9.72, -15.27, 4.2], [16.65, -11.11, 5.55], [12.5, -12.49, 4.16], [19.41, -8.36, 5.52], [15.26, -9.72, 4.17], [13.85, -16.69, 8.3], [9.7, -17.82, 7.17], [16.68, -13.87, 8.32], [12.47, -15.28, 6.92], [19.45, -11.1, 8.33], [15.27, -12.51, 6.94], [13.88, -19.43, 11.1], [9.72, -20.8, 9.72], [11.1, -5.55, 0.0], [6.95, -6.94, -1.39], [8.33, -11.11, 2.78], [4.16, -12.5, 1.39], [11.11, -8.33, 2.78], [6.95, -9.72, 1.39], [13.89, -5.56, 2.77], [9.72, -6.93, 1.4], [8.31, -13.87, 5.56], [4.24, -15.27, 4.24], [11.12, -11.1, 5.56], [6.94, -12.49, 4.15], [13.88, -8.33, 5.56], [9.72, -9.72, 4.17], [16.66, -5.56, 5.55], [12.49, -6.94, 4.16], [10.84, -14.14, 8.29], [7.2, -15.24, 7.2], [13.84, -11.15, 8.32], [9.72, -12.5, 6.91], [16.65, -8.35, 8.33], [12.49, -9.71, 6.94], [10.84, -16.7, 10.84], [7.2, -17.8, 9.73], [13.9, -13.98, 11.02], [12.47, -12.51, 12.48], [5.57, -8.34, 2.79], [1.37, -9.74, 1.38], [8.35, -5.52, 2.81], [4.22, -7.02, 1.31], [11.11, -2.78, 2.78], [6.96, -4.16, 1.4], [5.54, -11.11, 5.55], [1.39, -12.5, 4.17], [8.34, -8.33, 5.56], [4.16, -9.72, 4.16], [11.11, -5.55, 5.55], [6.96, -6.93, 4.17], [8.3, -11.14, 8.3], [4.15, -12.49, 6.94], [11.12, -8.31, 8.33], [6.93, -9.72, 6.92], [13.89, -5.55, 8.32], [9.72, -6.92, 6.94], [8.31, -14.13, 10.85], [4.2, -15.26, 9.73], [11.01, -11.08, 11.01], [6.92, -12.51, 9.72], [13.94, -8.3, 11.12], [9.63, -9.66, 9.64], [11.01, -13.98, 13.9], [6.92, -15.27, 12.47], [5.6, -2.74, 2.79], [1.25, -4.3, 1.25], [8.34, 0.01, 2.8], [4.15, -1.42, 1.39], [2.73, -8.34, 5.51], [-1.39, -9.74, 4.15], [5.6, -5.54, 5.59], [1.24, -7.08, 4.02], [8.41, -2.66, 5.68], [4.24, -4.18, 4.15], [2.77, -11.1, 8.33], [-1.38, -12.49, 6.94], [5.54, -8.33, 8.31], [1.38, -9.72, 6.94], [8.34, -5.54, 8.34], [4.14, -6.94, 6.91], [11.11, -2.77, 8.28], [6.98, -4.1, 6.97], [5.56, -11.11, 11.1], [1.39, -12.5, 9.72], [8.3, -8.31, 11.1], [4.17, -9.72, 9.71], [11.11, -5.54, 11.1], [6.92, -6.92, 9.7], [8.3, -11.14, 13.85], [4.17, -12.5, 12.49], [11.08, -8.31, 13.9], [6.93, -9.72, 12.49], [8.3, -13.89, 16.68], [4.17, -15.28, 15.27], [5.55, 2.78, 2.78], [1.41, 1.4, 1.41], [2.86, -2.71, 5.62], [-1.53, -4.29, 4.04], [5.72, 0.08, 5.69], [1.38, -1.31, 4.16], [0.01, -8.33, 8.35], [-4.17, -9.73, 6.94], [2.83, -5.54, 8.36], [-1.47, -7.02, 6.99], [5.71, -2.65, 8.42], [1.38, -4.17, 7.01], [2.79, -8.34, 11.1], [-1.38, -9.72, 9.74], [5.54, -5.55, 11.11], [1.4, -6.93, 9.73], [2.77, -11.12, 13.87], [-1.39, -12.44, 12.55], [5.55, -8.32, 13.89], [1.39, -9.72, 12.48], [5.55, -11.1, 16.66], [1.39, -12.5, 15.27], [-0.03, -2.77, 8.35], [-4.18, -4.17, 6.94], [0.0, -5.56, 11.12], [-4.18, -6.96, 9.73], [0.0, -8.38, 13.89], [-4.13, -9.69, 12.56]]}}, "run_times": ["r²SCAN relaxation of the crystal's own cell in VASP (2 atoms): 33 s on 16 vCPUs (AMD EPYC).", "r²SCAN relaxation in VASP (144 atoms): 229 s on 32 vCPUs (AMD EPYC).", "a leg of a r²SCAN trajectory in VASP, 12 runs (144 atoms): 408 to 3,678 s each on 32 vCPUs (AMD EPYC, Intel Xeon).", "r²SCAN relaxation after a trajectory, in VASP, 2 runs (144 atoms): 342 to 393 s each on 32 vCPUs (AMD EPYC).", "single points in VASP (r²SCAN, PBEsol, RPBE), 3 runs (144 atoms): 121 to 158 s each on 32 vCPUs (AMD EPYC, Intel Xeon).", "single point in VASP (r²SCAN), 4 runs (144 atoms): 174 to 325 s each on 32 vCPUs (AMD EPYC, Intel Xeon).", "single points in VASP (r²SCAN, HSE06), 3 runs (144 atoms): 1,211 to 1,477 s each on 32 vCPUs (AMD EPYC).", "r²SCAN single point in VASP, with Bader's charges by critic2 (144 atoms): 173 s on 32 vCPUs (AMD EPYC)."]}